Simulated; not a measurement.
{"formula": "ThOTe", "space_group": "P4/nmm", "property": "Bader charges", "method": {"name": "r²SCAN, with Bader's analysis of the density", "program": "our DFT code", "known_error": "In our tests on over 100 crystals, our DFT code's and VASP's mean charges of an element differed by 0.01 e in the median, and by about 0.3 e at most, in perchlorates, where our DFT code's match a calculation with all the electrons."}, "notes": ["A Bader charge is not an oxidation state: in a salt it's usually smaller, and in an alloy it also counts how the atoms share the space.", "Our own script averages the atoms' charges, and gives any maximum of the density on a bond between two like atoms of a non-metal or metalloid to those atoms.", "The values leave out spin–orbit coupling.", "The remaining notes are on the crystal's structure and ground state.", "With spin–orbit coupling a gap in r²SCAN is usually too narrow, so it needn't be nearer the real one than the gap without."], "caution": "The crystal's structure or ground state is in some doubt; see the notes after the results.", "values": {"mean_charges_e": {"Th": 2.45, "O": -1.38, "Te": -1.07}, "mean_basin_volumes_Å3": {"Th": 19.9, "O": 12.1, "Te": 41.3}}, "structure": {"origin_choice": 2, "cell": {"a": 4.041, "c": 8.969}, "sites": [["Th", "2c", 0.25, 0.25, 0.1466], ["O", "2a", 0.75, 0.25, 0], ["Te", "2c", 0.25, 0.25, 0.6724]], "relaxed_in": "r²SCAN", "starting_structure": "a measured one from the Crystallography Open Database"}, "ground_state": {"method": "r²SCAN", "program": "our DFT code", "energy_above_hull_meV_per_atom": 0, "magnetic_order": "none"}, "notes_on_the_results": {"notes": ["The remaining notes are on the crystal's structure and ground state.", "The crystal's relaxation moved far from the starting structure.", "Its volume ends 14% larger and its cell's c ends 19% longer than in the measured structure from which it began, which is beyond the usual error.", "At its size, the gap in r²SCAN is typically 20 to 40% too narrow, by our tests, and can be under half the real one."]}, "run_times": {"this_property": ["Our DFT code, r²SCAN single point with Bader charges (6 atoms, 294 k-points): 18 s on 4 vCPUs (Intel Xeon)."]}}